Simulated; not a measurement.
{"formula": "CePt2B", "space_group": "P6_222", "property": "a calculation that gave no result", "of": {"calculation": "a slab", "settings": {"faces": 3, "most_electrons": 2100, "hybrid_electrons": 1200, "states": true, "thickness": 12, "hybrid": false}, "face": "(1 0 -1 0)", "cut": "3 of 3"}, "method": {"name": "a slab, for the crystal as relaxed in r²SCAN", "program": "dft"}, "notes": ["The remaining notes are on the crystal's structure and ground state.", "r²SCAN leaves the 4f electron of trivalent Ce at the Fermi level, which can make an insulator a metal. A partly filled 4f shell has several states in r²SCAN, and a calculation can end in one that is up to 0.1 eV per atom above the lowest.", "r²SCAN can give a metal moments that are too large, or that the real one lacks, and can choose the wrong order."], "caution": "Some of these results are doubtful; see the notes after them.", "structure": {"cell": {"a": 5.481, "c": 7.972}, "sites": [["Ce", "3c", 0.5, 0, 0], ["Pt", "6i", 0.1533, 0.3066, 0], ["B", "3d", 0.5, 0, 0.5]], "relaxed_in": "r²SCAN", "starting_structure": "a measured one from the Crystallography Open Database"}, "ground_state": {"method": "r²SCAN", "program": "dft", "energy_above_hull_meV_per_atom": 0, "magnetic_order": "ferromagnetic", "kind_of_order_is_decided_in_this_method": false}, "notes_on_the_results": {"notes": ["Those differ slightly, which adds to the error of any difference between the runs, and can by itself fail a check.", "The slab of (1 0 -1 0) gave no values. A run needed more time or memory than it was given.", "The remaining notes are on the crystal's structure and ground state.", "The magnetic order is undecided, since the lowest states are too close to rank with confidence.", "The magnetic order is in doubt, since the runs that ranked the orders may have filled the orbitals differently.", "Spin–orbit coupling takes the ground state's density of states at the Fermi level from 0.36 to 0.04 per eV per atom."]}, "run_times": {"this_calculation": ["The learned potential PET-OMat, first guess at the structure, which DFT may not use (12 atoms): 8 s on 4 vCPUs (Intel Xeon).", "The learned potential PET-OMat, screening and relaxations of candidate slabs, 4 runs (at most 96 atoms): from 57 s (1 face) to 4.3 min (13 faces) on 16 vCPUs, summing to 9.1 min.", "r²SCAN relaxation in a fixed cell, 2 runs (36 atoms, spin-polarised, cell with vacuum): 5.5 min (28 k-points, 8 steps) and 6.5 min (35 k-points, 5 steps) on 16 vCPUs (AMD EPYC).", "r²SCAN single point, 3 runs (spin-polarised): from 11 s (12 atoms, 960 k-points) to 18 s (36 atoms, 60 k-points, cell with vacuum) on one H100 GPU, summing to 41 s.", "r²SCAN single point, 2 runs (spin-polarised): 36 s (12 atoms, 900 k-points) and 5.5 min (36 atoms, 70 k-points, cell with vacuum) on 16 vCPUs (AMD EPYC).", "r²SCAN single point (12 atoms, 980 k-points, spin-polarised): 10 min on 4 vCPUs (Intel Xeon 6975P-C).", "r²SCAN relaxation in a fixed cell, with its SCF unconverged, 5 runs (spin-polarised, cell with vacuum): from 29 min (36 atoms, 35 k-points) to 3.4 h (72 atoms, 20 k-points) on 16 vCPUs, summing to 8.8 h.", "r²SCAN relaxation in a fixed cell, with its SCF unconverged (72 atoms, 14 k-points, spin-polarised, cell with vacuum): 7.1 min on one H100 GPU.", "r²SCAN relaxation in a fixed cell, out of memory, 2 runs (72 atoms, spin-polarised, cell with vacuum): 2 s (20 k-points) and 3 s (14 k-points) on 32 vCPUs (AMD EPYC).", "r²SCAN relaxation in a fixed cell (24 atoms, 49 k-points, spin-polarised, cell with vacuum, 5 steps): 14 min on 16 vCPUs (AMD EPYC).", "r²SCAN relaxation in a fixed cell (48 atoms, 28 k-points, spin-polarised, cell with vacuum, 5 steps): 12 min on one H100 GPU.", "r²SCAN relaxation in a fixed cell (36 atoms, 35 k-points, spin-polarised, cell with vacuum, 5 steps): 2.8 h on 32 vCPUs (Intel Xeon).", "r²SCAN single point, with its SCF unconverged, 2 runs (spin-polarised, cell with vacuum): 23 min (24 atoms, 100 k-points) and 1.7 h (36 atoms, 70 k-points) on 16 vCPUs (AMD EPYC).", "r²SCAN single point, 2 runs (spin-polarised, cell with vacuum): 42 min (24 atoms, 100 k-points) and 2.3 h (36 atoms, 70 k-points) on 32 vCPUs (Intel Xeon).", "r²SCAN single point (48 atoms, 60 k-points, spin-polarised, cell with vacuum): 8.0 min on one H100 GPU.", "Together these used 371 vCPU-hours and 28 min of an H100."]}}